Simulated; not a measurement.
{"formula": "Bi2OS2", "space_group": "Cmc2_1", "property": "elastic stiffness", "method": {"name": "r²SCAN, from the stresses under strains of about 1% with the atoms relaxed, at 0 K", "program": "dft", "known_error": "In our tests of r²SCAN on semiconductors and insulators without moments, the bulk modulus was typically 6% from the measured one (167 crystals), and the shear modulus 4%, mostly too high (57)."}, "notes": ["The constants are the independent ones, in Voigt's notation, with x along a and y in the plane of a and b.", "The first three moduli are a polycrystal's, as Hill's means of Reuss's and Voigt's bounds, and they give the sound speeds and the Debye temperature. The hydrostatic bulk modulus is a single crystal's, in the limit of zero pressure. The minimum conductivity is Cahill's estimate of what vibrations alone would carry in the same solid fully disordered, at high temperature, and isn't the crystal's.", "An elastically stable crystal can still have unstable vibrations.", "The values leave out spin–orbit coupling.", "The remaining notes are on the crystal's structure and ground state.", "Without spin–orbit coupling, the gap in r²SCAN of a compound of Pb, Bi or Po can be far wider than the real one, as it is in PbTe and Bi₂Te₃.", "With spin–orbit coupling a gap in r²SCAN is usually too narrow, so it needn't be nearer the real one than the gap without."], "caution": "The crystal's structure or ground state is in some doubt; see the notes after the results.", "structure": {"cell": {"a": 3.924, "b": 15.401, "c": 7.515}, "sites": [["Bi", "4a", 0, 0.0577, 0], ["Bi", "4a", 0, 0.3298, 0.1389], ["O", "4a", 0, 0.1005, 0.7203], ["S", "4a", 0, 0.2989, 0.5002], ["S", "4a", 0, 0.4545, 0.8685]], "relaxed_in": "r²SCAN", "starting_structure": "a calculated one from the Alexandria database"}, "values": {"bulk_modulus_GPa": 46.7, "shear_modulus_GPa": 22.5, "young_modulus_GPa": 58.1, "poisson_ratio": 0.29, "elastically_stable": true, "elastic_constants_GPa": {"C11": 111, "C12": 32.5, "C13": 26.8, "C22": 69.1, "C23": 42.3, "C33": 52.1, "C44": 22.4, "C55": 27.7, "C66": 33.5}, "density_g_per_cm3": 7.28, "hydrostatic_bulk_modulus_GPa": 45.1, "bulk_modulus_bounds_GPa": [45.1, 48.3], "shear_modulus_bounds_GPa": [19.6, 25.4], "universal_anisotropy_index": 1.6, "bulk_over_shear_modulus": 2.08, "young_moduli_along_x_y_z_GPa": [93.4, 33.6, 25.7], "linear_compressibilities_along_x_y_z_per_TPa": [4.58, 4.0, 13.6], "longitudinal_sound_speed_km_per_s": 3.25, "transverse_sound_speed_km_per_s": 1.76, "mean_sound_speed_km_per_s": 1.96, "debye_temperature_K": 206, "minimum_lattice_thermal_conductivity_W_per_m_K": 0.47}, "ground_state": {"method": "r²SCAN", "program": "dft", "energy_above_hull_meV_per_atom": 33, "magnetic_order": "none"}, "notes_on_the_results": {"notes": ["The remaining notes are on the crystal's structure and ground state.", "The crystal lies 33 meV per atom above another structure of this formula, one from the Materials Project in space group P4/nmm."]}, "run_times": {"this_property": ["r²SCAN relaxation in a fixed cell for the elastic constants, 6 runs (10 atoms, 80 k-points): from 17 s (6 steps) to 23 s (7 steps) on 16 vCPUs (AMD EPYC), summing to 2.0 min.", "r²SCAN relaxation in a fixed cell for the elastic constants (10 atoms, 80 k-points, 4 steps): 30 s on 4 vCPUs (AMD EPYC).", "Together these used 35 vCPU-minutes."]}}